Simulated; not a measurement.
{"material": "amorphous NbScO₄ on GaN", "family": "amorphous insulators on GaN and silicon carbide", "design": {"channel": "GaN", "host": "Sc", "guest": "Nb", "share": 0.5, "nitrogen": 0}, "what": "band alignment of amorphous NbScO₄ on GaN(0001)", "method": "The line-up is the mean of 10 stacks in r²SCAN, and the insulator's edges are the median of 6 vibrating cells in dielectric-dependent PBE0. All were quenched with the learned potential PET-MAD. The channel's edges are HSE06's, with spin–orbit coupling. The code is our DFT code, but for the channel's lattice and spin–orbit shift and the permittivity, which are VASP's. The interfaces are abrupt, with no interlayer. A stack has a gap if r²SCAN gives it over 0.3 eV at its one k-point. The others are averaged in, and the barriers are unsound if they are the majority. The optical permittivity is from r²SCAN in VASP.", "check_against_measurements": {"summary": "Barriers for holes were compared with 18 photoemission values from three groups, mostly of simple oxides on GaN. A change of insulator within one group's values was 0.63 eV off, against 1.03 eV for predicting no change, but among the metal oxides alone it was hardly better than predicting no change. Barriers for electrons failed the same check (1.6 eV off, no better than no change), and oxynitrides, the interface's own dipole and the other properties are unchecked.", "properties": {"barrier for holes": {"bar": "missed, with an error in a change of 0.63 eV, where 0.5 was allowed and predicting no change gives 1.03", "least_change_taken_as_resolved": "0.65 eV"}}, "failed": {"barrier for electrons": "an error in a change of 1.63 eV, against a bar of 0.50 and 1.60 for predicting no change"}}, "known_limit": "Against 12 measured cases on GaN and SiC, ten of this method's conduction edges were within about 0.8 eV, as often high as low. MgO's was about 3 eV too low, and that of an oxide of Al and Ti 1.5 eV too high. So a change in the barrier for electrons between insulators was no better than predicting none.", "caveats": ["By our own rule, a cell is partly crystallised if its cations' strongest Bragg peak is over half a perfect crystal's. Glassy ones have 0.15 to 0.4 of it, and some lie between.", "The hybrid's gaps of these glasses can miss those of real films by about 2 eV either way. Silica's is 9.9 eV against a measured 8.9 (Afanas'ev and Stesmans, 2000), and MgO's barriers on GaN are 2.3 eV for holes and 0.1 for electrons, against a measured 1.2 and 2.8 (Supardan and colleagues, 2019)."], "percent_of_stacks_with_a_gap": 100.0, "channel_gap_ev": 3.154, "values": {"electron_barrier_ev": 1.151, "hole_barrier_ev": 1.228, "insulator_gap_ev": 5.532}, "standard_errors_of_sampling": {"electron_barrier_ev": 0.11, "hole_barrier_ev": 0.139, "insulator_gap_ev": 0.099}, "partly_crystallised_but_counted_with_the_rest": {"stacks": "0 of 10", "cells_of_the_glass": "0 of 6"}, "definitions": "The barrier for holes is the channel's valence edge less the insulator's, and that for electrons is the insulator's conduction edge less the channel's. By our own rule, the glass's valence edge passes over one filled level for every 20 anions, which in oxides usually puts it 0.2 to 0.7 eV under the highest, and with nitrogen can put it further. Its conduction edge passes over up to as many empty levels that are spread over fewer than ten atoms.", "run_times": ["r²SCAN and HSE06 on the channel's crystal in our DFT code (4 atoms): 11 s on 16 vCPUs (Intel Xeon).", "melt, quench and vibrations of the glass with PET-MAD, 6 runs (102 atoms): 2,188 to 2,890 s each on 4 vCPUs (AMD EPYC).", "r²SCAN relaxation of the glass in our DFT code, 6 runs (102 atoms): 242 to 482 s each on 16 vCPUs (AMD EPYC).", "levels of the glass in our DFT code, once with HSE06 and twice with dielectric-dependent PBE0, 6 runs (102 atoms): 262 to 445 s each on 16 vCPUs (AMD EPYC, Intel Xeon).", "melt and quench of the insulator on the channel with PET-MAD, 10 runs (285 atoms): 1,416 to 2,450 s each on 16 vCPUs (AMD EPYC).", "r²SCAN relaxation of the stack in our DFT code, 10 runs (375 atoms): 530 to 1,144 s each on 16 vCPUs (AMD EPYC, Intel Xeon)."]}